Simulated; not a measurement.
{"formula": "Co3S4", "space_group": "Fd-3m", "property": "electric field gradients and quadrupole couplings", "method": {"name": "r²SCAN", "program": "dft", "known_error": "In our tests on 74 crystals, none a known magnet or with a U, 83 quadrupole couplings lay typically 10% from the measured ones, but small ones can be far off, and in four salts with nearly degenerate d orbitals Fe's Mössbauer splittings were mostly 1.6 to 3 times too large."}, "notes": ["The gradients are for atoms at rest. Vzz is the tensor's principal value of largest size. A coupling is the size of eQVzz/h, for the isotope's tabulated quadrupole moment Q (Stone, IAEA, INDC(NDS)-0833, 2021). A site's number counts its element's sites in the structure's order.", "The gradients are those of the magnetic state, whose order, uneven filling of the orbitals or slight distortion can give a site a gradient or an asymmetry that the structure's symmetry forbids. Where it makes a site's atoms differ, the largest is given. An NQR line leaves out the hyperfine field of that order, which would split it.", "The remaining notes are on the crystal's structure and ground state.", "r²SCAN's large moments can open a gap in a chalcogenide or pnictide of Fe, Co or Ni that is really a metal, as FeSe is, though a real gap may also be over twice as wide.", "r²SCAN can choose the wrong magnetic order, or give one to a crystal that really has none."], "structure": {"origin_choice": 2, "cell": {"a": 9.446}, "sites": [["Co", "8a", 0.125, 0.125, 0.125], ["Co", "16d", 0.5, 0.5, 0.5], ["S", "32e", 0.2618, 0.2618, 0.2618]], "relaxed_in": "r²SCAN", "starting_structure": "a measured one from the Crystallography Open Database"}, "values": {"sites": {"Co1": {"Vzz_1e21_V_per_m2": 0.0}, "Co2": {"Vzz_1e21_V_per_m2": -2.34, "asymmetry": 0.0, "Vzz_axis": "along ⟨111⟩", "isotope": "59Co", "quadrupole_coupling_size_MHz": 23.8, "highest_NQR_line_MHz": 5.09}, "S": {"Vzz_1e21_V_per_m2": 0.84, "asymmetry": 0.0, "isotope": "33S", "quadrupole_coupling_size_MHz": 1.41, "highest_NQR_line_MHz": 0.706}}}, "ground_state": {"method": "r²SCAN", "program": "dft", "energy_above_hull_meV_per_atom": 0, "magnetic_order": "antiferromagnetic"}, "notes_on_the_results": {"notes": ["By Löwdin's projections, Co2's d orbitals hold 7.76 electrons, and dxy + dx²−y² − (dxz + dyz)/2 − dz² is −0.04, with z along the axis of Vzz. These counts move charge from anions to cations, so they compare only between sites with like neighbours, and to about 0.03 electron. A positive imbalance makes Vzz more positive, but uneven p orbitals, which aren't counted, often outweigh it."]}, "run_times": {"this_property": ["r²SCAN single point with electric field gradients (14 atoms, 6×6×6 k-mesh, spin-polarised): 52 s on 4 vCPUs (AMD EPYC).", "r²SCAN single point (14 atoms, 6×6×6 k-mesh, spin-polarised): 63 s on 4 vCPUs (AMD EPYC).", "Together these used 7.7 vCPU-minutes."]}}